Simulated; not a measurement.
{"film": "amorphous GeSe₂", "gas": "O₂", "method": "Plane-wave PAW DFT in VASP 6.6.1, at Γ, in fixed periodic cells with one neutral molecule or atom of the gas. The learned potential PET-MAD-S 1.6, with D3, proposed the sites and paths, and chose the optimiser's steps. It knows no spin, so it was shown N₂ in place of O₂. The search can therefore miss places where O₂ takes an electron from the film or reacts with it. Any structure here was then relaxed on r²SCAN+rVV10's own forces, with a cutoff of 400 eV and VASP's standard PAW datasets for most non-metals. Those settings also gave the vibrations, and leave multiple bonds such as N₂'s about 1% too long. Energies are single points at those structures, with more accurate datasets and a cutoff of 600 eV, in r²SCAN+rVV10, rev-vdW-DF2, PBE0-D3(BJ) and r²SCAN. The last lacks long-range dispersion, and any of them may prefer another site or path than the first's. O₂ is held in its triplet. Energies have no zero-point or thermal term, unless they say so.", "cells": "The film is modelled by 6 periodic cells, with no surface, which were chosen from 10 for a low energy and a wide gap. First a learned NEP potential quenched them from the melt at a median of about 0.5 K/ps under 0.3 GPa, and the learned PET-MAD-S 1.6 annealed those. r²SCAN, in an earlier build of our DFT code, then aged each by keeping whichever of over 100 local disturbances lowered it, and r²SCAN+rVV10 relaxed it to zero stress. This case tried 5 of them, with their atoms relaxed again in VASP.", "check_against_measurements": "This case has no verdict of its own. r²SCAN+rVV10's medians, with zero-point energy, were compared with measurements by marks that were set beforehand. For He, Ne, H₂, O₂, Ar and N₂ in plain, melt-quenched amorphous SiO₂ they're 0.07 eV from silica glass's heats of solution on average, and five bind too strongly. That passes the mark of 0.1 eV, but is 64% of their mean size, so it shows little more than that they're small. SiO₂ of ordinary density that was built by bond switching does the same.", "known_errors": "These are in r²SCAN+rVV10, with percentages of the values' mean size. A case's cells scatter by 0.12 eV (33%) on average, as a standard deviation, so a median of five is itself rough. In cells of 22 films, nearly all of light elements, eight k-points, relaxing at the final settings, or single points in a second code (our DFT code) each moved the value by at most 0.006 eV (under 2%) on average, as did eight copies of the cell with one molecule, in the learned potential. A harder search from another seed found a site more than 0.05 eV lower in 1 of 30 cells, by 0.38 eV (57% of that one).", "film_alone": {"atoms_in_a_cell": {"Ge": 34, "Se": 68}, "density_g_per_cm3": 4.17, "median_gap_at_Γ_eV": {"r²SCAN+rVV10": 1.17, "rev-vdW-DF2": 0.94, "PBE0-D3(BJ)": 2.36, "r²SCAN": 1.17}}, "definitions": "A cell's energy of solution is that of moving one molecule or atom from the vacuum to the lowest site found in that cell, and is negative where it binds. The gas has to stay whole, with no new covalent bond, though it may bind to a metal's ion, and H₂O, NH₃, HF and H₂ to any cation. The potential relaxed it from dozens of starts in each cell, and r²SCAN+rVV10 from the lowest few of those. A real film also has rare sites that cells so small lack, which could hold the first of a gas more tightly. The gas's vibrations are harmonic, with the film held. One whose force constant is negative or under 0.05 eV/Å² is listed as soft, and is raised to that wherever it's used. The film's strain energy is that of its atoms as they stand, with the gas taken away, minus the relaxed film's. Two of the film's atoms count as bonded up to 0.33 Å beyond their covalent radii's sum, but not a metal to a metal, Si or Ge, nor two cations that only share an edge. A bond is listed as broken or made only if their distance also changes by more than 0.5 Å.", "cells_with_a_value": 5, "free_gas_in_r²SCAN+rVV10": {"bonds_Å": [1.224], "wavenumbers_per_cm": [1640]}, "median_energy_of_solution_eV": {"r²SCAN+rVV10": -0.25, "rev-vdW-DF2": -0.23, "PBE0-D3(BJ)": -0.18, "r²SCAN": -0.05}, "methods_with_dispersion_agree": {"on_the_sign": true, "spread_eV": 0.07, "as_a_percent_of_r²SCAN+rVV10's": 28}, "r²SCAN+rVV10's_median_with_the_gas's_zero-point_energy_eV": -0.23, "by_cell": {"cell 1": {"energy_above_the_free_gas_eV": {"r²SCAN+rVV10": -0.23, "rev-vdW-DF2": -0.23, "PBE0-D3(BJ)": -0.11, "r²SCAN": -0.01}, "r²SCAN+rVV10": {"zero-point_energy_above_the_free_gas's_eV": 0.02, "gas's_wavenumbers_per_cm": [40, 60, 70, 100, 110, 1560], "gas's_bonds_Å": [1.232], "nearest_contacts_Å": "O···Se 3.17, O···Se 3.20, O···Se 3.29, O···Se 3.32, O···Se 3.36, O···Se 3.38", "gas's_Bader_charge": -0.1, "gas's_share_of_its_free_spin": 0.97, "from_its_centre_to_the_untouched_film's_nearest_atom_Å": 3.32, "film's_largest_move_Å": "Se 0.13", "film's_strain_energy_eV": 0.01, "film's_bonds_changed": "none", "gas's_atoms_from_its_centre_Å": "O -0.18 -0.13 0.57; O 0.18 0.13 -0.57", "film's_atoms_within_4_Å_of_that_centre": "Se -3.28 0.12 -1.02; Se 2.74 2.07 0.10; Se 2.70 0.76 2.04; Se -1.44 -3.00 1.03; Se -0.68 2.28 2.62; Se 0.88 -2.77 -2.05; Se -0.74 3.16 -1.73; Ge 0.52 -3.86 0.02"}}, "cell 2": {"energy_above_the_free_gas_eV": {"r²SCAN+rVV10": -0.26, "rev-vdW-DF2": -0.26, "PBE0-D3(BJ)": -0.19, "r²SCAN": -0.07}, "r²SCAN+rVV10": {"zero-point_energy_above_the_free_gas's_eV": 0.02, "gas's_wavenumbers_per_cm": [30, 50, 60, 70, 80, 1600], "gas's_bonds_Å": [1.227], "nearest_contacts_Å": "O···Se 3.30, O···Se 3.45, O···Se 3.46, O···Se 3.59, O···Se 3.61, O···Se 3.63", "gas's_Bader_charge": -0.06, "gas's_share_of_its_free_spin": 0.99, "from_its_centre_to_the_untouched_film's_nearest_atom_Å": 3.42, "film's_largest_move_Å": "Se 0.10", "film's_strain_energy_eV": 0.01, "film's_bonds_changed": "none", "gas's_atoms_from_its_centre_Å": "O 0.28 -0.41 -0.36; O -0.28 0.41 0.36", "film's_atoms_within_4_Å_of_that_centre": "Se 1.40 -2.01 2.48; Se 0.07 3.49 -0.76; Se 2.52 1.82 -2.06; Se -3.35 -1.47 0.88; Se -0.13 -3.76 -1.13; Se -1.86 -1.80 -2.99"}}, "cell 3": {"energy_above_the_free_gas_eV": {"r²SCAN+rVV10": -0.26, "rev-vdW-DF2": -0.25, "PBE0-D3(BJ)": -0.19, "r²SCAN": -0.08}, "r²SCAN+rVV10": {"zero-point_energy_above_the_free_gas's_eV": 0.01, "gas's_wavenumbers_per_cm": ["soft", 40, 50, 60, 70, 1610], "gas's_bonds_Å": [1.226], "nearest_contacts_Å": "O···Se 3.49, O···Se 3.49, O···Se 3.52, O···Se 3.62, O···Se 3.66, O···Se 3.69", "gas's_Bader_charge": -0.05, "gas's_share_of_its_free_spin": 0.99, "from_its_centre_to_the_untouched_film's_nearest_atom_Å": 3.61, "film's_largest_move_Å": "Se 0.09", "film's_strain_energy_eV": 0.0, "film's_bonds_changed": "none", "gas's_atoms_from_its_centre_Å": "O -0.44 0.41 -0.10; O 0.44 -0.41 0.10", "film's_atoms_within_4_Å_of_that_centre": "Se -0.99 1.43 3.20; Se 1.46 1.52 -3.07; Se 2.49 -0.11 2.94; Se 0.93 -2.24 -3.02; Se 3.05 2.40 0.38; Se 3.72 -0.87 -1.00; Se -0.22 -3.98 0.15"}}, "cell 4": {"energy_above_the_free_gas_eV": {"r²SCAN+rVV10": -0.24, "rev-vdW-DF2": -0.22, "PBE0-D3(BJ)": -0.14, "r²SCAN": -0.03}, "r²SCAN+rVV10": {"zero-point_energy_above_the_free_gas's_eV": 0.02, "gas's_wavenumbers_per_cm": [40, 70, 70, 90, 90, 1580], "gas's_bonds_Å": [1.229], "nearest_contacts_Å": "O···Ge 3.33, O···Se 3.34, O···Se 3.38, O···Se 3.39, O···Se 3.40, O···Se 3.41", "gas's_Bader_charge": -0.09, "gas's_share_of_its_free_spin": 0.98, "from_its_centre_to_the_untouched_film's_nearest_atom_Å": 3.32, "film's_largest_move_Å": "Se 0.10", "film's_strain_energy_eV": 0.02, "film's_bonds_changed": "none", "gas's_atoms_from_its_centre_Å": "O -0.46 0.35 0.21; O 0.46 -0.35 -0.21", "film's_atoms_within_4_Å_of_that_centre": "Se -2.42 -2.12 -1.10; Se 2.42 2.38 -0.76; Se 1.84 -1.53 2.64; Se 1.74 -0.36 -3.30; Ge 1.39 1.99 -2.87; Se -0.87 3.71 0.14; Ge -1.77 1.38 3.09; Se -0.95 2.45 -2.84; Se 0.49 2.44 3.01"}}, "cell 5": {"energy_above_the_free_gas_eV": {"r²SCAN+rVV10": -0.25, "rev-vdW-DF2": -0.23, "PBE0-D3(BJ)": -0.18, "r²SCAN": -0.05}, "r²SCAN+rVV10": {"zero-point_energy_above_the_free_gas's_eV": 0.02, "gas's_wavenumbers_per_cm": [40, 40, 70, 80, 90, 1610], "gas's_bonds_Å": [1.226], "nearest_contacts_Å": "O···Se 3.38, O···Se 3.41, O···Se 3.45, O···Se 3.55, O···Se 3.57, O···Se 3.61", "gas's_Bader_charge": -0.07, "gas's_share_of_its_free_spin": 0.98, "from_its_centre_to_the_untouched_film's_nearest_atom_Å": 3.39, "film's_largest_move_Å": "Se 0.15", "film's_strain_energy_eV": 0.01, "film's_bonds_changed": "none", "gas's_atoms_from_its_centre_Å": "O 0.21 0.49 0.31; O -0.21 -0.49 -0.31", "film's_atoms_within_4_Å_of_that_centre": "Se 1.78 0.78 -2.96; Se -1.76 0.63 3.13; Se 0.96 -2.38 2.59; Se -3.46 -1.11 0.39; Se 3.78 -0.06 0.58; Ge 3.37 1.33 -1.28; Se 0.20 3.87 -0.13"}}}, "run_times": ["r²SCAN+rVV10 relaxation and vibrations of the free gas, in VASP (2 atoms): 442 s on 16 vCPUs (AMD EPYC).", "single points in r²SCAN+rVV10, then rev-vdW-DF2, then r²SCAN, then PBE0-D3(BJ), in VASP, 12 runs (2 to 104 atoms): 340 to 15,882 s each on 16 vCPUs (AMD EPYC, Intel Xeon).", "r²SCAN+rVV10 relaxation of the film alone, in VASP, 12 runs (102 atoms): 759 to 3,279 s each on 16 vCPUs (AMD EPYC, Intel Xeon).", "the search for sites and paths with the learned potential PET-MAD-S 1.6, 5 runs (104 atoms): 1,635 to 10,066 s each on 16 vCPUs (AMD EPYC, Intel Xeon).", "r²SCAN+rVV10 relaxation of the gas at a site, in VASP, 20 runs (104 atoms): 1,253 to 16,581 s each on 16 vCPUs (AMD EPYC, Intel Xeon).", "r²SCAN+rVV10 search for the saddle at a top, in VASP, 22 runs (104 atoms): 2,191 to 28,143 s each on 16 vCPUs (AMD EPYC, Intel Xeon).", "r²SCAN+rVV10 relaxations from both sides of the highest top, in VASP, 6 runs (104 atoms): 7,270 to 21,103 s each on 16 vCPUs (AMD EPYC).", "single points in r²SCAN+rVV10, in VASP, 10 runs (102 atoms): 740 to 2,070 s each on 16 vCPUs (AMD EPYC, Intel Xeon).", "r²SCAN+rVV10 vibrations of the gas in the held film, in VASP, 10 runs (104 atoms): 2,946 to 6,942 s each on 16 vCPUs (AMD EPYC, Intel Xeon).", "single points in VASP, with no result as it ran out of memory, 4 runs: 3,627 to 9,504 s each on 16 vCPUs (AMD EPYC, Intel Xeon).", "single points in r²SCAN+rVV10, then rev-vdW-DF2, then r²SCAN, then PBE0-D3(BJ), in VASP, 4 runs (104 atoms): 6,443 to 13,263 s each on 32 vCPUs (AMD EPYC, Intel Xeon)."]}